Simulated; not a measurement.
{"formula": "Sr2CoO4", "space_group": "I4/mmm", "property": "magnetic moments under pressure", "method": {"name": "r²SCAN+U (U = 2.3 eV on Co), from cells of slightly less and more volume with the shape and atoms relaxed, at 0 K", "program": "dft", "known_error": "In our tests of r²SCAN on three strongly magnetic metals, the net moment's fall with pressure was within 12% of the measured one in two of them, but three times too small in YFe₂, and in 29 crystals whose d ln m/d ln V was 1 or more, another meta-GGA found no magnetic order in half, and typically differed by a factor of two in the rest."}, "notes": ["The remaining notes are on the crystal's structure and ground state.", "A real form can lie above another if it is made at high pressure or temperature. DFT can also misrank two forms, as r²SCAN puts rutile above anatase, and hcp Co above bcc.", "r²SCAN+U can choose the wrong magnetic order, or give one to a crystal that really has none."], "caution": "The crystal's structure or ground state is in some doubt; see the notes after the results.", "values": {"log_moment_slope_with_log_volume": 0.18, "hydrostatic_bulk_modulus_GPa": 118}, "structure": {"cell": {"a": 3.884, "c": 12.194}, "sites": [["Sr", "4e", 0, 0, 0.3605], ["Co", "2a", 0, 0, 0], ["O", "4c", 0, 0.5, 0], ["O", "4e", 0, 0, 0.155]], "relaxed_in": "r²SCAN+U (U = 2.3 eV on Co)", "starting_structure": "a calculated one from the Materials Project"}, "ground_state": {"method": "r²SCAN+U", "program": "dft", "energy_above_hull_meV_per_atom": 11, "magnetic_order": "ferromagnetic", "kind_of_order_is_decided_in_this_method": false}, "notes_on_the_results": {"notes": ["With 2% less and more volume (steps of 0.02 in ln V), and the shape and atoms relaxed, in the same magnetic order, the pressure changes by +2.48 and −2.24 GPa, which is a bulk modulus of 118 GPa. Each 1% of volume changes a by 0.38% and c by 0.25%.", "The integral of the spin density's size, which is 0.46 μB per atom, changes by −0.36% when squeezed and by +0.38% when stretched, so d ln m/d ln V is 0.18. The net moment doesn't change.", "The remaining notes are on the crystal's structure and ground state.", "Another structure of this formula, one from the Materials Project in space group C2/m, lies 11 meV per atom below the crystal.", "The magnetic order is undecided, since the lowest states are too close to rank with confidence.", "The Co ions lie on a symmetry axis and, by a rough count from the net moment, may have their d level partly filled, and no run started from a Jahn–Teller distortion that alternates from ion to ion. So r²SCAN+U could have missed a gap that needs such a distortion, or an order of the orbitals or charges.", "The crystal comes out as a metal with its U, which suits insulators: a U favours moments, and an order of charges or orbitals that would open a gap can be missed."]}, "run_times": {"this_property": ["r²SCAN+U relaxation in a fixed cell, 5 runs (7 atoms, 972 k-points, spin-polarised): from 7 s (2 steps) to 16 s (4 steps) on 16 vCPUs (AMD EPYC), summing to 63 s."]}}